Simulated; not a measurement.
{"formula": "KMnNpO6", "space_group": "P312", "property": "magnetic ground state among collinear orders", "method": {"name": "r²SCAN+U (U = 1.7 eV on Mn and 1 eV on Np)", "program": "dft", "known_error": "On oxides and halides with a U in our tests, it told rightly whether a magnet has a net moment or is an antiferromagnet in 158 of 184, missed measured ordered moments by 0.3 μB on average, and gave an order to 10 of 11 that really have none."}, "notes": ["The moments are spins alone, and a site's is that within a sphere whose radius is about 0.4 of its atom's shortest bond.", "The values with spin–orbit coupling rest on a further run, with no atom moved and the spins started along c. All the others leave it out.", "In our tests on oxides, the gap in r²SCAN with a U missed measured ones by 0.5 eV on average, and was about as often too wide as too narrow.", "With spin–orbit coupling a gap in r²SCAN+U is usually too narrow, so it needn't be nearer the real one than the gap without."], "caution": "Some of these results are doubtful; see the notes after them.", "structure": {"cell": {"a": 5.244, "c": 5.911}, "sites": [["K", "1a", 0, 0, 0], ["Mn", "1d", "1/3", "2/3", 0.5], ["Np", "1f", "2/3", "1/3", 0.5], ["O", "6l", 0.0152, 0.3831, 0.6781]], "relaxed_in": "r²SCAN+U (U = 1.7 eV on Mn and 1 eV on Np)", "starting_structure": "a calculated one from the Alexandria database"}, "values": {"magnetic_order": "ferromagnetic", "kind_of_order_is_decided_in_this_method": false, "net_moment_μB_per_formula_unit": 3.0, "magnetisation_T": 0.25, "site_moments_μB": {"Mn": 2.57, "Np": 0.11}, "with_spin_orbit": {"sizes_of_spin_moments_μB": {"Mn": 2.57}, "net_spin_moment_μB_per_formula_unit": 2.99}, "without_it_on_the_same_k_points": {"sizes_of_spin_moments_μB": {"Mn": 2.57}, "net_spin_moment_μB_per_formula_unit": 3.0}, "list_of_orders": [{"order": "parallel spins", "energy_meV_per_magnetic_atom": 0}, {"order": "spins opposed in none of the Mn–Mn pairs at 5.24 Å and all at 5.91 Å", "energy_meV_per_magnetic_atom": 0.0}, {"order": "spins opposed in 2/3 of the Mn–Mn pairs at 5.24 Å and none at 5.91 Å", "energy_meV_per_magnetic_atom": 0.8}, {"order": "spins opposed in 2/3 of the Mn–Mn pairs at 5.24 Å and all at 5.91 Å", "energy_meV_per_magnetic_atom": 0.8}]}, "ground_state": {"method": "r²SCAN+U", "program": "dft", "energy_above_hull_meV_per_atom": 130}, "notes_on_the_results": {"notes": ["By their coarse meshes of k-points, the list's energies can be several meV off.", "The lowest orders that were compared lie within 1 meV per magnetic atom of each other, so in this method the crystal would order only below about 10 K, if at all, unless other pairs of spins couple more strongly.", "The magnetic order is undecided, since the lowest states are too close to rank with confidence. One of them has opposed spins and no net moment, and the values are for another.", "This is the lowest state found from five collinear starts. The list's distances and energies, per Mn, are from rougher runs with fewer k-points, on the structure relaxed from parallel spins. With the full k-points, and relaxed only where that promised a gain, the best other state lies within 0.1 meV per Mn of it. In the rougher runs, an opposed order at +0.8 meV per Mn has a gap in r²SCAN+U that is 0.15 eV wider than parallel spins'. The list leaves out the state without moments, which lies at +2755."]}}